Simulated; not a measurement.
{"what": "the Si 2p, O 1s and N 1s XPS lines at a defect", "defect": "Si in place of Hf", "place": "3.1 Å from the electrode's outer plane at interface 1, in the amorphous HfO₂", "stack": "amorphous HfO₂ between TiN(001) electrodes with 5.2 more O per nm²", "series": ["XPS lines: Impurities in place of the oxide's cation at interface 1, in a stack of amorphous HfO₂ between TiN(001) electrodes with 5.2 more O per nm², by the element", "XPS lines: Si in place of the oxide's cation at the interface, for amorphous HfO₂ between electrodes, by the electrode"], "model": "The clean cell has 301 atoms and an area of 116 Å², with sides of 10.8 and 10.8 Å. It repeats the electrode and the oxide with no vacuum, so it's a shorted capacitor with two interfaces, whose outer planes of metal are 20.0 Å apart. The electrode is 5 atomic planes of rock-salt TiN(001). It has r²SCAN's lattice. The oxide has 6 O atoms beyond its formula for each interface. So thin a glass lies partly in layers along the electrodes. In r²SCAN this glass's bands lie about 0.3 eV higher in its middle than near its faces, which a charged defect feels. The learned potential PET-MAD melted the oxide and cooled it over 19 ps to its bulk's density, with springs that kept the electrode whole and the layers from mixing. r²SCAN took the lowest of 3 such stacks, tried 14 local disturbances on it (none of the last round lowered it by over 0.06 eV), and relaxed its atoms and period. It is one model, and a real interface has many structures. A barrier comes from a straight line through the oxide's inner potentials, extended towards the metal, though in a glass they can bend. ", "method": "XPS binding energies by ΔSCF in VASP 6.6.1, with plane waves to 420 eV and PAW potentials, in the meta-GGA r²SCAN, the meta-GGA LAK and the GGA PBEsol, each self-consistent. A binding energy is the total energy with one core electron taken from one atom, less the ground state's, with the atoms held. The valence electrons relax about the hole. The hole is spherical and has no spin, and the other core electrons are frozen, so there are no multiplets, spin–orbit splittings, satellites or widths. The structures were relaxed beforehand in our DFT code's r²SCAN. The runs have the one k-point (¼, ¼, 0), 0.2 eV of Gaussian smearing and no spin. The electron goes to the Fermi level, so the cell stays neutral. The hole's periodic images are removed by this study's own model of a Gaussian charge between grounded plates, with the oxide's calculated optical permittivity. The metal's electrons screen the hole, partly on its own atom, whose gain is counted in the bands within about 1 eV of the Fermi level. Holes are made only in the metal and within about 5.5 Å of it, since in so small a cell a further one and its images can pull the oxide's conduction band down to the Fermi level. The defect has the lowest form that a search found near its site, from starts that were built by rule or proposed by learned potentials. It's named as it was built, and its bonds show what it became. Only a few of the added and near atoms have a hole. Most near ones were picked for a bond to an added atom or for the largest change of their potential in our DFT code, so they aren't typical. The Fermi level sets its charge. Its own images are removed by that model too, with the static permittivity and a charge that is fitted to the far atoms' levels. The PAW files are Hf_sv_GW, N, O, Si_GW and Ti_sv. Where mixing didn't settle, a run went on by direct minimisation, and any error from FEXCP is that first try's.", "known_errors": "Against measurements, this study's HSE06 values (r²SCAN's at metals) were off on average by 0.32 eV (28.4%) in 55 shifts of atoms at interfaces or defects (with the right sign in 50 of the 51 of 0.3 eV or more), 0.33 eV (12.1%) in 16 shifts between layers (with the right sign in 16 of the 16 of 0.3 eV or more) and 0.42 eV (42% of a typical shift of 1 eV) in 38 lines counted from another element's or from a metal's Fermi level. Our marks are 25% with nine right signs in ten for each of the first two groups, and 0.5 eV for the third. By those, the first misses. Without GeO₂'s values, whose miss led us to change Ge's PAW file, the first group was 0.29 eV (26.6%) off, and the first misses. 49 more measured values have no calculated one. A measured peak's assignment to a bonding is itself often inferred, and some were measured on another shell, as Ga's and Ge's 3d. Of the shifts in the first two groups, Si's 36 were 0.20 eV (10.8%) off; O's 12 were 0.50 eV (32.1%) off. As a test of the frozen core, HSE06's shifts between gas molecules were set against all-electron ΔSCF in PySCF: Si 2p was, on average over 5 shifts, 0.26 eV (12%) too large; O 1s was, on average over 15 shifts, 0.02 eV (1%) off; N 1s was, on average over 5 shifts, 0.07 eV (2%) off. The oxide's binding energies include this model's interface dipole, and are probably too high: against 18 measurements, such stacks' barriers for electrons in our DFT code's HSE06 were 0.8 eV off on average (25%) with oxidised interfaces and 1.3 eV (42%) with stoichiometric ones, mostly too low. In r²SCAN, in two stacks on Ru, a 4 × 4 mesh of k-points lowered the metal's line by 0.12 to 0.13 eV, which can be most of a metal atom's shift, and six of the oxide's by up to 0.06 eV (6% of a shift of 1 eV). In four stacks, twice the area moved eight of the oxide's lines by −0.07 to +0.12 eV. It raised most those whose hole draws part of an electron into the oxide, as happens where the barrier is low. ", "notes": ["In r²SCAN this glass's bands lie about 0.3 eV higher in its middle than near its faces, which a charged defect feels. "], "conventions": "A shift is positive where the binding energy is higher, and counts from a layer's mean line in the clean stack: O 1s from that of the amorphous HfO₂ and N 1s from that of the electrode. A mean line is that of the layer's regular inner atoms, with their mean initial state and the mean screening of up to three of them. In the oxide they are those 3 to 5.5 Å from the metal, which screens them more than it would a thick film, and so unevenly that this zero is uncertain by a few tenths of an eV. A shift's initial-state part is that of the core's Kohn–Sham level in the ground state, and its final-state part is the rest, which comes from how the hole is screened. Each binding energy is calculated as a difference from the same line in a gas, and put on an absolute scale by the measured Si 2p at 107.3 eV in SiH₄ (as given in Ozaki, arXiv:1607.05544, 2016), O 1s at 539.9 eV in H₂O (as given in Huang, J. Chem. Theory Comput., 20, 7990, 2024) and N 1s at 405.56 eV in NH₃ (as given in Huang, J. Chem. Theory Comput., 20, 7990, 2024). A shift uses no measured value. Bader charges are our DFT code's, in r²SCAN, without the hole. Atoms keep their numbers in the clean stack. A depth counts from the plane that divides two layers, which an interface's own atoms can lie on either side of. Added atoms follow the last. A change is an atom's binding energy with the defect, less its own in the clean stack. Places in Å count from the defect's centre, with z across the layers.", "mean_lines_of_the_clean_stack": [{"line": "N 1s", "layer": "electrode", "inner_atoms": 13, "of_which_a_hole_counts_in_the_mean": 1, "shift_eV": "the zero", "N 1s binding energy from the Fermi level, eV": {"r²SCAN": 397.29, "LAK": 397.24, "PBEsol": 397.5}, "standard_deviation_of_their_initial_state_shifts_in_PBEsol_eV": 0.02}, {"line": "O 1s", "layer": "amorphous HfO₂", "inner_atoms": 31, "of_which_a_hole_counts_in_the_mean": 3, "shift_eV": "the zero", "O 1s binding energy from the Fermi level, eV": {"r²SCAN": 530.04, "LAK": 530.01, "PBEsol": 530.18}, "standard_deviation_of_their_initial_state_shifts_in_PBEsol_eV": 0.27, "part of the line that is screening by the other layers, in the continuum model, eV": -0.31}], "the_same_atoms_in_the_clean_stack": [{"atom": "O286", "place": "4.1 Å into the amorphous HfO₂ from the electrode's outer plane at interface 1", "bonds_angstrom": {"Hf191": 1.992, "Hf280": 2.043, "Hf160": 2.146}, "bond_angles_degrees": [101, 108, 112], "bader_charge": -1.29, "O 1s shift, eV": {"r²SCAN": -0.43, "LAK": -0.43, "PBEsol": -0.41}, "parts_of_PBEsol's_shift_eV": {"initial_state": -0.42, "final_state": 0.01}, "O 1s binding energy from the Fermi level, eV": {"r²SCAN": 529.61, "LAK": 529.58, "PBEsol": 529.77}, "its_gain_of_electrons_with_the_hole_in_r²SCAN": 0.0}, {"atom": "N105", "place": "in the electrode's outer plane at interface 1", "bonds_angstrom": {"Ti81": 2.101, "Ti123": 2.127, "Ti130": 2.144, "Ti110": 2.176, "Ti109": 2.176, "Hf191": 2.746}, "bader_charge": -1.73, "N 1s shift, eV": {"r²SCAN": -0.74, "LAK": -0.77, "PBEsol": -0.69}, "parts_of_PBEsol's_shift_eV": {"initial_state": -0.55, "final_state": -0.14}, "N 1s binding energy from the Fermi level, eV": {"r²SCAN": 396.55, "LAK": 396.47, "PBEsol": 396.81}}], "with_the_defect": [{"place": "3.1 Å into the amorphous HfO₂ from the electrode's outer plane at interface 1", "new_bonds_angstrom": {"O213–Si302": 1.69, "O220–Si302": 1.75, "Hf266–O268": 2.39, "O275–Si302": 1.8, "O283–Si302": 1.8, "O286–Si302": 1.66}, "atoms_with_a_hole": [{"atom": "Si302", "which": "added", "place": "3.1 Å into the amorphous HfO₂ from the electrode's outer plane at interface 1", "bonds_angstrom": {"O286": 1.66, "O213": 1.689, "O220": 1.746, "O275": 1.799, "O283": 1.805}, "bader_charge": 3.31, "Si 2p binding energy from the Fermi level, eV": {"r²SCAN": 102.74, "LAK": 102.9, "PBEsol": 102.49}, "its_gain_of_electrons_with_the_hole_in_r²SCAN": 0.01}, {"atom": "O286", "which": "bonded to the added Si", "place": "3.9 Å into the amorphous HfO₂ from the electrode's outer plane at interface 1", "bonds_angstrom": {"Si302": 1.66, "Hf280": 2.09, "Hf160": 2.171}, "bond_angles_degrees": [106, 113, 140], "bader_charge": -1.5, "O 1s shift, eV": {"r²SCAN": 0.34, "LAK": 0.37, "PBEsol": 0.32}, "parts_of_PBEsol's_shift_eV": {"initial_state": -0.1, "final_state": 0.42}, "O 1s binding energy from the Fermi level, eV": {"r²SCAN": 530.37, "LAK": 530.38, "PBEsol": 530.5}, "its_gain_of_electrons_with_the_hole_in_r²SCAN": 0.0, "change_eV": {"r²SCAN": 0.76, "LAK": 0.8, "PBEsol": 0.73}, "parts_of_PBEsol's_change_eV": {"initial_state": 0.32, "final_state": 0.41}}, {"atom": "N105", "which": "3.5 Å from the defect's centre", "place": "in the electrode's outer plane at interface 1", "bonds_angstrom": {"Ti81": 2.041, "Ti123": 2.102, "Ti109": 2.121, "Ti130": 2.126, "Ti110": 2.15}, "bader_charge": -1.66, "N 1s shift, eV": {"r²SCAN": -0.92, "LAK": -0.95, "PBEsol": -0.87}, "parts_of_PBEsol's_shift_eV": {"initial_state": -0.77, "final_state": -0.1}, "N 1s binding energy from the Fermi level, eV": {"r²SCAN": 396.37, "LAK": 396.29, "PBEsol": 396.62}, "change_eV": {"r²SCAN": -0.18, "LAK": -0.18, "PBEsol": -0.19}, "parts_of_PBEsol's_change_eV": {"initial_state": -0.22, "final_state": 0.03}}], "near_atoms_angstrom": {"Si302": [0.0, 0.0, 0.0], "O286": [-1.41, -0.35, 0.81], "O213": [1.28, -0.66, 0.88], "O220": [1.11, 0.66, -1.18], "O275": [-0.62, -1.24, -1.15], "O283": [0.11, 1.59, 0.84], "Hf164": [3.06, 0.48, -0.29], "Hf131": [1.27, 1.42, 2.56], "Hf160": [-2.66, -1.78, -0.24], "O291": [-1.33, 2.65, -1.23], "O196": [-0.77, 0.58, 3.24], "Ti130": [1.03, 0.91, -3.12], "Ti109": [-0.6, -1.54, -3.02], "O230": [-3.23, 0.16, -1.23], "N105": [-1.05, 0.52, -3.27], "Hf280": [-2.59, 0.4, 2.36], "O268": [-2.66, 2.11, 1.09]}, "PBEsol's initial-state changes of the near atoms' lines, with no hole, eV": {"O286 1s": 0.32, "O213 1s": 0.61, "O220 1s": 0.21, "O275 1s": 0.32, "O283 1s": 0.35, "Hf164 4f": 0.22, "Hf131 4f": 0.1, "Hf160 4f": 0.21, "O291 1s": -0.3, "O196 1s": 0.14, "Ti130 2p": 0.05, "Ti109 2p": 0.2, "O230 1s": -0.28, "N105 1s": -0.22, "Hf280 4f": 0.25, "O268 1s": 0.07}}], "agreement_of_the_functionals_on_the_changes": {"margin": 0.1, "all methods": {"on_each_atom's_sign": {"agree": 2, "disagree": 0}, "on_each_pair's_order": {"agree": 1, "disagree": 0}}, "LAK against r²SCAN": {"on_each_atom's_sign": {"agree": 2, "disagree": 0}, "on_each_pair's_order": {"agree": 1, "disagree": 0}, "mean_difference": 0.02, "mean_absolute_difference_as_percent_of_the_mean_size": 4.3, "mean_absolute_difference_in_changes_between_atoms_as_percent_of_their_mean_size": 4.3}, "PBEsol against r²SCAN": {"on_each_atom's_sign": {"agree": 2, "disagree": 0}, "on_each_pair's_order": {"agree": 1, "disagree": 0}, "mean_difference": -0.02, "mean_absolute_difference_as_percent_of_the_mean_size": 4.3, "mean_absolute_difference_in_changes_between_atoms_as_percent_of_their_mean_size": 2.1}}, "median minutes for one hole on 32 CPUs, with each functional starting from the last one's orbitals": {"PBEsol": 14.3, "r²SCAN": 10.1, "LAK": 8.9}, "run_times": ["single points of the ground state in VASP, in PBEsol, then r²SCAN, then LAK, 2 runs (301 atoms): 1,899 to 3,814 s each on 32 vCPUs (AMD EPYC).", "single points with a core hole in VASP, in PBEsol, then r²SCAN, then LAK, 8 runs (301 atoms): 1,763 to 2,951 s each on 32 vCPUs (AMD EPYC, Intel Xeon)."]}